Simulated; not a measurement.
{"formula": "RbAgPdF5", "space_group": "Imma", "property": "a calculation that gave no result", "of": {"calculation": "magnetocrystalline anisotropy", "settings": {"functional": "r2SCAN", "self-consistent": false}}, "method": {"name": "magnetocrystalline anisotropy, for the crystal as relaxed in r²SCAN", "program": "dft"}, "notes": ["The remaining notes are on the crystal's structure and ground state.", "Without a U, r²SCAN can turn an insulating oxide or halide with moments into a metal.", "r²SCAN can give a metal moments that are too large, or that the real one lacks, and can choose the wrong order."], "structure": {"cell": {"a": 6.377, "b": 7.743, "c": 11.015}, "sites": [["Rb", "4e", 0, 0.25, 0.5863], ["Ag", "4a", 0, 0, 0], ["Pd", "4c", 0.25, 0.25, 0.25], ["F", "4e", 0, 0.25, 0.9212], ["F", "16j", 0.2225, 0.0726, 0.3749]], "relaxed_in": "r²SCAN", "starting_structure": "a calculated one, made by putting other elements into a structure from the Materials Project or the Crystallography Open Database and relaxing it with the learned potential PET-OMat"}, "ground_state": {"method": "r²SCAN", "program": "dft", "energy_above_hull_meV_per_atom": 55, "magnetic_order": "ferromagnetic"}, "notes_on_the_results": {"notes": ["The anisotropy is not settled, since the spins' response to spin–orbit coupling could not be solved."]}, "run_times": {"this_calculation": ["r²SCAN single point with force-theorem magnetic anisotropy (16 atoms, 180 k-points, spin-polarised): 81 s on 16 vCPUs (Intel Xeon).", "pymatgen, Ewald sums of magnetic dipoles: 1 s on 4 vCPUs (AMD EPYC).", "r²SCAN single point with force-theorem magnetic anisotropy, stopped by an error (16 atoms, 180 k-points, 1,440-point k-mesh for the non-self-consistent bands, spin-polarised): 5.2 min on 16 vCPUs (Intel Xeon).", "Together these used 1.7 vCPU-hours."]}}